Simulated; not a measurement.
{"what": "The passage of one Ga atom through monolayer 1T-ZrS₂ with no defect.", "series": ["Metals through monolayer 1T-ZrS₂ with no defect (the metal changes)", "Ga through openings in monolayer 1T-ZrS₂ (the opening changes)", "Ga through sheets with no defect (the sheet changes)"], "method": "Plane-wave PAW DFT in our DFT code, with a smooth cutoff about 360 eV, Gaussian smearing of 0.01 eV, a dipole correction and a search for lower electronic states at each minimum and top. Structures, and every value that names no other method, are from r²SCAN+rVV10 on Γ alone, at its own lattice constant. The values of HSE06+rVV10, rev-vdW-DF2, RPBE are single points at those structures, and not their own minima or saddles. HSE06's rVV10 has our DFT code's own fitted damping. RPBE has no dispersion. Each value under energies includes the change that r²SCAN+rVV10 gave on a Γ-centred 3×3 k-mesh. The periodic cell is neutral, with one guest, and the sheet free-standing, with no substrate, metal film or field. Energies are static, with no zero-point or thermal terms, and with collinear spin and no spin–orbit coupling.", "search": "The learned potential PET-MAD-S 1.6 proposed the structures: it dropped the atom on up to ten spots of each face (or of one, where they're alike) and put it at 16 random places in the sheet, all within 2.4 Å of the cell's middle, and relaxed 14 ways through, of which 1 had its minima relaxed in DFT. The minima and tops given here were then relaxed in r²SCAN+rVV10, with every atom free and the cell fixed, the tops by a climbing elastic band. The atom was also dropped on any of the usual sites that those lacked in r²SCAN+rVV10 itself. The path is the lowest over all those hops, which may be joined through copies by symmetry. Hops that looked far lower than the highest weren't climbed. No path was tried on which the atom stays behind in place of one of the sheet's, so a lower route may exist. The landings and the path were chosen on the coarser k-mesh. In choosing the deepest minimum, one more within 0.15 eV of the lowest was also compared on the finer one.", "lab_check": "The barriers are unchecked, as we found no measured one for a metal's passage through a known opening. Against related measurements, mostly on supported sheets or bulk crystals, r²SCAN+rVV10 missed two of our marks. Taking a top under the free atom's energy plus 0.3 eV as passable, it gave 4 of 5 reported outcomes (3 of them inferred with DFT's help), but not the only one that was blocked, Au at bilayer silica. For K on graphene it gave a binding 46% (0.46 eV) stronger, and a height just over 7% lower, than those on graphite, against marks of 25% and 7%. It met our marks on 6 bond lengths in graphene's holes (1.2% off on average; 4 are EXAFS fits of N-doped carbon powders) and on adatoms' sites and magnetism (5 of 6 right, but not Co's site).", "known_errors": "The search can miss a lower path or minimum. A second one, with other random starts and twice the effort, moved 5 of 58 random cases' barriers by over 0.1 eV: one down by 0.4 eV (53%), and four up by 8 to 14%. Another learned potential led DFT to a barrier over 0.1 eV lower in 2 of 27 (by 4 to 5%), and to such a deeper minimum in 1 of 28 (by 7% of its binding). Cells about twice as large moved 10 barriers by 0.05 eV on average (1.5% of their mean, but 45% of the smallest), and their binding energies by up to 7%, though the cases that depend most on the k-mesh weren't among them. In 4 cases VASP, on the same structures, differed by up to 0.02 eV in the barrier (at most 8%) and up to 0.13 eV in the binding energy (29% of that one).", "definitions": "A minimum counts if the guest has pulled none of the sheet's atoms from its place, or else only where no other was found. A landing is the lowest such one that an atom dropped from that side relaxed into, which can lie within the sheet, or at which the proposed paths stopped at over 1.9 Å from the middle on that side, if the way from there has the same top. A barrier is the path's top over that landing, so it leaves out the energy to get away again afterwards. The binding energy is the free atom's and the empty sheet's, less that of the deepest minimum that counts, which needn't lie on the path. A height is over the sheet's middle plane, as that lies about the atom. The solid metal is α-Ga.", "doubts": ["Some of these results are doubtful; see the notes after them."], "empty_sheet": {"cell": "Zr16S32", "unstrained_lattice_constant_A": 3.678, "faces_are_alike": true, "widest_straight_channel_radius_to_the_nuclei_A": 1.21, "cell_moment_muB": {"r²SCAN+rVV10": 0.0, "HSE06+rVV10": 0.0, "rev-vdW-DF2": 0.0, "RPBE": 0.0}, "highest_filled_and_lowest_empty_level_from_the_upper_vacuum_eV": {"r²SCAN+rVV10": [-6.78, -5.27], "HSE06+rVV10": [-7.12, -5.12]}}, "free_atom_moment_muB": {"r²SCAN+rVV10": 1.0, "HSE06+rVV10": 1.0, "rev-vdW-DF2": 1.0, "RPBE": 1.0}, "energies": {"barrier_from_above_eV": {"r²SCAN+rVV10": 4.33, "HSE06+rVV10": 4.4, "rev-vdW-DF2": 4.17, "RPBE": 4.13}, "binding_energy_eV": {"r²SCAN+rVV10": 2.47, "HSE06+rVV10": 2.43, "rev-vdW-DF2": 2.52, "RPBE": 2.07}, "top_over_the_free_atom_eV": {"r²SCAN+rVV10": 1.86, "HSE06+rVV10": 1.97, "rev-vdW-DF2": 1.65, "RPBE": 2.06}, "deepest_minimum_over_the_solid_metal_eV": {"r²SCAN+rVV10": 0.56}, "top_over_the_solid_metal_eV": {"r²SCAN+rVV10": 4.89}}, "agreement": {"barrier_from_above": "The 4 functionals span 0.27 eV (6% of r²SCAN+rVV10's value), and agree on the sign.", "binding_energy": "The 4 functionals span 0.45 eV (18% of r²SCAN+rVV10's value), and agree on the sign.", "top_over_the_free_atom": "The 4 functionals span 0.41 eV (22% of r²SCAN+rVV10's value), and agree on the sign."}, "rates": {"about": "log₁₀ of the passages a second of an atom at the upper landing, by Arrhenius's law with an assumed, and not calculated, attempt frequency of 10¹³ per second. It leaves out getting away on the far side, and the atom's leaving by easier ways.", "at_100_C": {"r²SCAN+rVV10": -45.5, "HSE06+rVV10": -46.4, "rev-vdW-DF2": -43.3, "RPBE": -42.8, "spread_in_decades": 3.6}, "at_400_C": {"r²SCAN+rVV10": -19.4, "HSE06+rVV10": -19.9, "rev-vdW-DF2": -18.2, "RPBE": -17.9, "spread_in_decades": 2.0}}, "landing_from_above": {"height_A": 3.16, "nearest_neighbours_A": {"S": [2.65, 2.66, 2.68]}, "guest_hirshfeld_moment_muB": 0.0, "guest_bader_charge_e": 0.7, "largest_move_of_a_sheet_atom_A": 0.13, "cell_moment_muB": {"r²SCAN+rVV10": 1.0, "HSE06+rVV10": 1.0, "rev-vdW-DF2": 1.0, "RPBE": 1.0}, "about_the_moments": "On the finer k-mesh r²SCAN+rVV10 gives the cell 0.48 μB, so these moments, and the splitting of any levels, come partly from the coarser one.", "highest_filled_and_lowest_empty_level_from_the_upper_vacuum_eV": {"r²SCAN+rVV10": [-5.06, -4.99], "HSE06+rVV10": [-5.06, -4.81]}}, "top_of_the_path": {"height_A": -0.21, "nearest_neighbours_A": {"S": [2.18, 2.32, 2.33], "Zr": [2.56, 2.85, 2.88]}, "guest_hirshfeld_moment_muB": 0.0, "guest_bader_charge_e": 0.93, "sheet_bonds_opened": ["S–Zr from 2.57 to 4.35 Å", "S–Zr from 2.57 to 3.38 Å"], "largest_move_of_a_sheet_atom_A": 1.37, "cell_moment_muB": {"r²SCAN+rVV10": 1.0, "HSE06+rVV10": 1.0, "rev-vdW-DF2": 1.0, "RPBE": 1.0}, "about_the_moments": "On the finer k-mesh r²SCAN+rVV10 gives the cell 0.56 μB, so these moments, and the splitting of any levels, come partly from the coarser one.", "highest_filled_and_lowest_empty_level_from_the_upper_vacuum_eV": {"r²SCAN+rVV10": [-5.31, -5.16], "HSE06+rVV10": [-5.35, -5.01]}, "energy_of_bending_the_sheet_alone_eV": 4.69}, "path": {"about": "From above to below, in r²SCAN+rVV10, without the finer mesh. Energies count from the landing from above, and the images' include the smearing's entropy.", "steps": [{"minimum_eV": 0.0, "height_A": 3.16, "nearest_neighbours_A": {"S": [2.65, 2.66, 2.68]}}, {"hop": "climbed", "top_eV": 3.85, "images_height_A": [3.16, 3.34, 2.65, 1.49, 1.19, -0.21, -1.05, -1.93, -3.16], "images_eV": [0.0, 0.08, 1.31, 2.02, 2.34, 3.85, 2.77, 1.95, 0.0], "images_cell_moment_muB": [1.0, 1.0, 1.0, 1.0, 1.0, 1.0, 3.0, 3.0, 1.0]}, {"minimum_eV": 0.0, "height_A": -3.16, "nearest_neighbours_A": {"S": [2.65, 2.66, 2.68]}}]}, "structures": {"about": "Cartesian positions in Å, from r²SCAN+rVV10, of the guest and of 24 of the sheet's atoms about its way.", "cell": [[14.714, 0.0, 0.0], [-7.357, 12.742, 0.0], [0.0, 0.0, 17.0]], "empty": ["Zr -0.92 1.59 0.00", "S 0.92 0.53 1.44", "S -0.92 -0.53 -1.44", "S -0.92 3.72 1.44", "S -2.76 2.65 -1.44", "Zr 2.76 -4.78 0.00", "Zr 0.92 -1.59 0.00", "S 2.76 -2.65 1.44", "S 0.92 -3.72 -1.44", "Zr 2.76 1.59 0.00", "S 4.60 0.53 1.44", "S 2.76 -0.53 -1.44", "Zr 0.92 4.78 0.00", "S 2.76 3.72 1.44", "S 0.92 2.65 -1.44", "Zr 4.60 -1.59 0.00", "S 4.60 2.65 -1.44", "Zr -4.60 1.59 0.00", "S -2.76 0.53 1.44", "S -4.60 -0.53 -1.44", "Zr -0.92 -4.78 0.00", "Zr -2.76 -1.59 0.00", "S -0.92 -2.65 1.44", "S -2.76 -3.72 -1.44"], "landing_from_above": ["Ga -0.93 -0.54 3.10", "Zr -0.92 1.62 -0.11", "S 0.88 0.51 1.42", "S -0.91 -0.53 -1.51", "S -0.92 3.68 1.42", "S -2.79 2.67 -1.46", "Zr 2.77 -4.78 0.01", "Zr 0.94 -1.61 -0.11", "S 2.72 -2.64 1.42", "S 0.92 -3.75 -1.46", "Zr 2.79 1.61 -0.01", "S 4.57 0.52 1.48", "S 2.78 -0.51 -1.48", "Zr 0.92 4.79 0.01", "S 2.74 3.70 1.48", "S 0.95 2.66 -1.48", "Zr 4.60 -1.59 0.00", "S 4.62 2.67 -1.39", "Zr -4.64 1.61 -0.01", "S -2.71 0.50 1.43", "S -4.62 -0.50 -1.47", "Zr -0.92 -4.82 -0.01", "Zr -2.78 -1.61 -0.13", "S -0.92 -2.60 1.42", "S -2.75 -3.75 -1.47"], "top_of_the_path": ["Ga 1.01 0.09 -0.14", "Zr -1.11 1.91 0.57", "S 0.93 0.77 1.93", "S -0.86 -0.31 -1.46", "S -0.97 3.98 1.81", "S -2.64 2.66 -1.21", "Zr 2.76 -4.90 -0.19", "Zr 0.91 -2.24 -1.21", "S 2.48 -2.60 0.85", "S 0.91 -4.47 -2.02", "Zr 2.94 1.99 0.74", "S 4.65 0.36 1.53", "S 2.72 -0.43 -1.62", "Zr 0.91 4.94 0.25", "S 2.81 4.07 1.90", "S 0.99 2.55 -0.91", "Zr 4.59 -1.67 -0.17", "S 4.43 2.66 -1.14", "Zr -4.62 1.57 0.08", "S -2.82 0.40 1.55", "S -4.56 -0.45 -1.50", "Zr -0.93 -4.89 -0.18", "Zr -2.75 -1.66 -0.10", "S -0.63 -2.61 0.87", "S -2.78 -3.71 -1.62"]}, "notes_on_the_results": {"doubts": ["The finer k-mesh moved r²SCAN+rVV10's barrier from 3.85 to 4.33 eV, so it probably depends on the cell's size too. On that mesh the guest leaves a band partly filled, which at this coverage costs an energy that a lone atom wouldn't pay."]}, "run_times": ["relaxation with r²SCAN+rVV10 in our DFT code (3 atoms): 7 s on 8 vCPUs (AMD EPYC).", "starting structures, relaxed by the learned potential PET-MAD-S 1.6 (48 atoms): 31 s on 4 vCPUs (AMD EPYC).", "r²SCAN+rVV10 relaxations in our DFT code, with searches for lower electronic states, 6 runs (48 to 49 atoms): 28 to 136 s each on 16 vCPUs (AMD EPYC, Intel Xeon).", "a search for resting places and paths, by the learned potential PET-MAD-S 1.6 (49 atoms): 605 s on 8 vCPUs (Intel Xeon).", "r²SCAN+rVV10 climbing elastic band in our DFT code, with a search for lower electronic states at its top (49 atoms): 797 s on 16 vCPUs (AMD EPYC).", "single points in our DFT code, with searches for lower electronic states, by r²SCAN+rVV10, rev-vdW-DF2, RPBE, 5 runs (1 to 49 atoms): 172 to 520 s each on 16 vCPUs (AMD EPYC, AMD EPYC 9755).", "HSE06+rVV10 single point in our DFT code, started from r²SCAN+rVV10's, with searches for lower electronic states, 2 runs (49 atoms): 29 to 33 s each on one H100.", "single points in our DFT code, with searches for lower electronic states, by r²SCAN+rVV10 (48 atoms): 62 s on 16 vCPUs (AMD EPYC).", "HSE06+rVV10 single point in our DFT code, started from r²SCAN+rVV10's, with searches for lower electronic states, 2 runs (1 to 48 atoms): 17 to 25 s each on one H200.", "r²SCAN+rVV10 relaxation of the solid metal in our DFT code (4 atoms): 23 s on 8 vCPUs (AMD EPYC)."]}